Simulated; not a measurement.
{"formula": "NdPd2Ge2", "space_group": "I4/mmm", "property": "Bader charges", "method": {"name": "r²SCAN, with Bader's analysis of the density", "program": "our DFT code", "known_error": "In our tests on ten compounds of lanthanides with 4f in the core, our DFT code's charge on the lanthanide was 0.03 to 0.08 e higher than VASP's, and no other element's differed by more."}, "notes": ["A Bader charge is not an oxidation state: in a salt it's usually smaller, and in an alloy it also counts how the atoms share the space.", "Our own script averages the atoms' charges, and gives any maximum of the density on a bond between two like atoms of a non-metal or metalloid to those atoms.", "Electrons between the atoms, as in an electride, count as an atom's unless the density has a maximum there.", "The remaining notes are on the crystal's structure and ground state.", "Nd is calculated as trivalent, with its 4f electrons held in the core, so their moment and levels are left out. Its PAW file is pslibrary's, regenerated with an added f projector that was set by agreement with VASP."], "caution": "The crystal's structure or ground state is in some doubt; see the notes after the results.", "values": {"mean_charges_e": {"Nd": 1.63, "Pd": -0.6, "Ge": -0.22}, "mean_basin_volumes_Å3": {"Nd": 19.9, "Pd": 19.2, "Ge": 18.1}}, "structure": {"cell": {"a": 4.311, "c": 10.154}, "sites": [["Nd", "2a", 0, 0, 0], ["Pd", "4d", 0, 0.5, 0.25], ["Ge", "4e", 0, 0, 0.3781]], "relaxed_in": "r²SCAN", "starting_structure": "a calculated one from the Materials Project"}, "ground_state": {"method": "r²SCAN", "program": "our DFT code", "energy_above_hull_meV_per_atom": 0, "magnetic_order_without_4f_moments": "none"}, "notes_on_the_results": {"notes": ["The remaining notes are on the crystal's structure and ground state.", "Learned potentials relaxed some other structures of this formula and put them higher, and DFT didn't calculate them, so one may still be lower."]}, "run_times": {"this_property": ["Our DFT code, r²SCAN single point with Bader charges (5 atoms, 972 k-points): 27 s on 4 vCPUs (Intel Xeon)."]}}